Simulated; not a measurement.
{"formula": "SbPS4", "space_group": "P-1", "property": "point defect", "of": {"defect": "interstitial S"}, "method": {"name": "HSE06 supercell at one k-point, with the atoms held where r²SCAN+rVV10 left them after a search in PBEsol, and corrected for its size", "program": "VASP 6.6.1, with our DFT code for the band gap and the permittivities, and pydefect 0.10.1 for the correction", "known_error": "This sort of defect wasn't checked systematically, but donors' levels deeper than 0.1 eV were 0.3 eV from measured ones on average, and anion vacancies' 0.5 eV."}, "notes": ["Charges from +2 to −2 were calculated, in a supercell of 144 atoms whose images lie 12.6 Å apart. There, at one mean-value k-point, away from Γ, VASP relaxed 16 defect structures with PBEsol, and then, with r²SCAN+rVV10, the best at each charge that the defect held. A relaxation stops, often at its first step in the second functional, once it is predicted to gain under 4 meV more in the first or 8 meV in the second, and that gain is counted. One that runs out of steps may have up to 50 meV left. The size correction (after Kumagai and Oba) uses a static permittivity of 7 to 22 by axis.", "Only its likeliest places were calculated, so a lower one may have been missed. Only the nearest neighbours are listed, so longer bonds may be left out.", "The remaining notes are on the crystal's structure and ground state.", "The gap in r²SCAN+rVV10 is typically 20 to 30% too narrow, by our tests."], "caution": "Some of these results are doubtful; see the notes after them.", "structure": {"cell": {"a": 6.322, "b": 13.014, "c": 22.477, "alpha": 89.91, "beta": 90.07, "gamma": 93.39}, "sites": [["Sb", "2i", 0.085, 0.4965, 0.3203], ["Sb", "2i", 0.1194, 0.773, 0.0878], ["Sb", "2i", 0.1436, 0.9837, 0.342], ["Sb", "2i", 0.3522, 0.9945, 0.8212], ["Sb", "2i", 0.385, 0.2706, 0.5869], ["Sb", "2i", 0.4142, 0.4834, 0.8418], ["P", "2i", 0.066, 0.4323, 0.1751], ["P", "2i", 0.114, 0.7965, 0.4467], ["P", "2i", 0.1411, 0.023, 0.1287], ["P", "2i", 0.3572, 0.9337, 0.6752], ["P", "2i", 0.3999, 0.2946, 0.9451], ["P", "2i", 0.4267, 0.5197, 0.6295], ["S", "2i", 0.0066, 0.5787, 0.1997], ["S", "2i", 0.0317, 0.76, 0.3612], ["S", "2i", 0.0502, 0.9126, 0.1895], ["S", "2i", 0.1194, 0.9032, 0.8997], ["S", "2i", 0.1548, 0.1983, 0.5022], ["S", "2i", 0.1578, 0.9253, 0.6037], ["S", "2i", 0.189, 0.1911, 0.9845], ["S", "2i", 0.2133, 0.6468, 0.8476], ["S", "2i", 0.2424, 0.6308, 0.6615], ["S", "2i", 0.1953, 0.8671, 0.7469], ["S", "2i", 0.2645, 0.4458, 0.5601], ["S", "2i", 0.2671, 0.4364, 0.943], ["S", "2i", 0.211, 0.3665, 0.2474], ["S", "2i", 0.282, 0.938, 0.4431], ["S", "2i", 0.2838, 0.9471, 0.0599], ["S", "2i", 0.2626, 0.424, 0.1036], ["S", "2i", 0.301, 0.6949, 0.4873], ["S", "2i", 0.2962, 0.4068, 0.3998], ["S", "2i", 0.3539, 0.1345, 0.1595], ["S", "2i", 0.3331, 0.7017, 0.0025], ["S", "2i", 0.3852, 0.1469, 0.348], ["S", "2i", 0.4526, 0.0795, 0.7004], ["S", "2i", 0.4726, 0.2599, 0.8594], ["S", "2i", 0.4906, 0.409, 0.6901]], "relaxed_in": "r²SCAN+rVV10", "starting_structure": "a measured one from the Crystallography Open Database"}, "values": {"host_band_gap_eV": 2.75, "stable_charges": [2, 0, -2], "further_charges_may_be_stable": true, "transition_levels": [{"charges": "+2/0", "above_valence_band_eV": 0.73, "below_conduction_band_eV": 2.01}, {"charges": "0/-2", "above_valence_band_eV": 1.94, "below_conduction_band_eV": 0.81}]}, "ground_state": {"method": "r²SCAN+rVV10", "program": "our DFT code", "energy_above_hull_meV_per_atom": 0, "magnetic_order": "none"}, "notes_on_the_results": {"notes": ["VASP then ran HSE06 on five of the defect's structures and on the perfect cell, with the atoms held. Those are the states that were stable in r²SCAN or might become so, and the hybrid hasn't tested any other charge. The valence-band top is the perfect cell's highest level, moved by r²SCAN's step from its k-point to the true top, and the gap of 2.7 eV is HSE06's by our DFT code. These values leave out spin–orbit coupling, which narrows the ground state's gap by 0.04 eV.", "As the Fermi level rises through the gap, the defect's charge goes from +2 to 0, then −2. (+2/0) lies 0.73 eV above the valence-band top and 2.01 eV below the conduction-band bottom. It takes more than one electron at once, but there the charge +1 lies 0.10 eV higher, so near that a negative U isn't shown. (0/−2) lies 1.94 eV above the valence-band top and 0.81 eV below the conduction-band bottom. It takes more than one electron at once (negative U), and there the charge −1 lies 0.45 eV higher.", "Counting from the valence-band top, the study from r²SCAN+rVV10's energies, in the same gap, has (+2/+1) at 0.70 eV; (+1/0) at 0.72 eV; (0/−2) at 1.80 eV.", "At a charge of −2, it has 2 Sb at 2.50 to 2.65 Å and 2 S at 2.96 to 3.01 Å, and one Sb atom has moved 1.2 Å towards it. At a charge of 0, it has 1 S at 2.02 Å, and 2 S atoms have moved 0.7 to 0.8 Å off their sites. At a charge of +2, it has 2 S at 2.04 to 2.11 Å.", "HSE06 often makes so wide a gap too narrow, by a few tenths of an eV or, in the widest, by over 2 eV, so levels may lie further from one edge or both than is given, and one just inside the true gap may be missed."]}, "run_times": {"this_property": ["Our DFT code, r²SCAN single point, 2 runs (72 atoms): 3 s (6 k-points) and 3 s (24 k-points) on one H100 GPU.", "Our DFT code, r²SCAN single point with band energies, 3 runs (72 atoms, 6 k-points): from 24 s (bands at 14 k-points) to 55 s (bands at 32 k-points) on 16 vCPUs (AMD EPYC), summing to 2.2 min.", "Our DFT code, r²SCAN single point with band energies (72 atoms, 12 k-points, bands at 4 k-points): 4 s on one H100 GPU.", "Our DFT code, HSE06 single point (72 atoms, 4 k-points): 5.5 min on 32 vCPUs (AMD EPYC).", "Our DFT code, r²SCAN DFPT Γ-point phonons, permittivity and Born charges with their ground state (72 atoms, 8 k-points, further k-points of its own for the field's response): 53 min on 16 vCPUs (Intel Xeon).", "pydefect, finite-size charge corrections, 19 runs: 2 to 4 s each on 4 vCPUs, summing to 56 s.", "Its runs, timed or not, include those on the perfect crystal, and the semilocal search for the defect's structures."]}}